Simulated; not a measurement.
{"formula": "Y2Ni3ZnSi4", "space_group": "P-4m2", "property": "orbital make-up of the electronic states", "method": {"name": "r²SCAN, with Löwdin's projections of the states", "program": "our DFT code", "known_error": "In our tests on 61 crystals, our DFT code and VASP agreed within 0.05 eV on a centre and 1 point on a share nine times in ten, but another choice of orbitals often changes a share by 10 to 60% of itself, and typically moves a centre by 0.1 eV, or by 0.3 for an early metal's d and 0.7 for a metal's p."}, "notes": ["Our DFT code projects the states on free atoms' orbitals, made orthogonal by Löwdin's method, and our own script averages over energy, so counts and shares are approximate.", "A shell's centre is the mean energy of the middle 80% of its filled states, over all its element's atoms, and its marks are the means around their 10% and 90% points. Its count includes its share of the bonds, so a formally empty shell has one too.", "In our tests against measurement (in arXiv:1505.05245 and arXiv:2007.11150), r²SCAN put the d states of Zn and Cd 1.6 to 3.2 eV too high.", "Energies are from the Fermi level, and states are counted down to −12 eV, or −17 for Y 4d, Zn 3d and Si 3p. A shell may have gaps between its marks, so its centre is a mean and needn't be a level. Weight in a distant band can pull a mark far out, and the centre too.", "Densities of states are of both spins, and are converged to about 5%, except beside narrow peaks and in dips. Those at the Fermi level are averaged over about 0.1 eV, so beside a steep edge they take in its tail.", "The rest of the states lies in shells that aren't named, such as most elements' outer s, or in no orbital, as between the atoms. Most metals' empty p shells aren't projected on, so their neighbours' counts and shares take in part of that weight.", "The d shell of Y is wide enough to take in part of the neighbours' states, so its weight in the filled states and at the Fermi level can be too high."], "structure": {"cell": {"a": 3.945, "c": 9.708}, "sites": [["Y", "2g", 0, 0.5, 0.2572], ["Ni", "1a", 0, 0, 0], ["Ni", "2g", 0, 0.5, 0.6211], ["Zn", "1b", 0.5, 0.5, 0], ["Si", "1c", 0.5, 0.5, 0.5], ["Si", "1d", 0, 0, 0.5], ["Si", "2g", 0, 0.5, 0.8563]], "relaxed_in": "r²SCAN", "starting_structure": "a calculated one from the Alexandria database"}, "values": {"filled_shells": {"Y 4d": {"electrons_per_atom": 2.3, "centre_eV": -2.95, "lower_mark_eV": -8.2, "upper_mark_eV": -0.5}, "Ni 3d": {"electrons_per_atom": 8.9, "centre_eV": -2.45, "lower_mark_eV": -4.1, "upper_mark_eV": -1.1}, "Zn 3d": {"electrons_per_atom": 9.9, "centre_eV": -7.84, "lower_mark_eV": -8.4, "upper_mark_eV": -7.3}, "Si 3p": {"electrons_per_atom": 3.1, "centre_eV": -3.66, "lower_mark_eV": -7.2, "upper_mark_eV": -0.9}}, "states_at_the_fermi_level_per_eV_per_atom": 0.31, "mean_states_per_eV_per_atom_in_ranges_from_the_fermi_level": {"−1.5 to 0 eV": 0.63, "−0.3 to 0 eV": 0.34, "0 to 0.3 eV": 0.3, "0 to 1.5 eV": 0.26}, "shares_at_the_fermi_level_percent": {"Ni 3d": 31, "Si 3p": 29, "Y 4d": 27, "the rest": 13}, "states_at_the_fermi_level_per_eV_per_atom_of_its_element": {"Y 4d": 0.41, "Ni 3d": 0.32, "Zn 3d": 0.015, "Si 3p": 0.23}}, "ground_state": {"method": "r²SCAN", "program": "our DFT code", "energy_above_hull_meV_per_atom": 0, "magnetic_order": "none"}, "notes_on_the_results": {"notes": ["Within 1.5 eV of the Fermi level the density of states, per eV and atom and averaged over about 0.1 eV, is highest (1.09) at −1.25 eV. Within 1.5 eV of the Fermi level it is lowest (0.14) at +1.45 eV."]}, "run_times": {"this_property": ["Our DFT code, r²SCAN single point with density of states (10 atoms, 324 k-points, 2,023-point k-mesh for the density of states): 27 s on 16 vCPUs (AMD EPYC)."]}}